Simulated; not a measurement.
{"formula": "Mn7V5O16", "space_group": "P2_1/c", "property": "magnetic ground state among collinear orders", "method": {"name": "r²SCAN+U (U = 1.7 eV on Mn and 1 eV on V)", "program": "dft", "known_error": "On oxides and halides with a U in our tests, it told rightly whether a magnet has a net moment or is an antiferromagnet in 158 of 184, missed measured ordered moments by 0.3 μB on average, and gave an order to 10 of 11 that really have none. Its competing phases and elements may have used any of our builds. Put on one zero, their energies agreed within 0.13 meV per atom in nine of ten, but about one magnetic run in fifty ended in another state."}, "notes": ["The moments are spins alone, and a site's is that within a sphere whose radius is about 0.4 of its atom's shortest bond.", "A label such as Mn1 counts that element's sites, in the structure's order.", "The crystal's structure is within 0.1 Å of space group Pnnm.", "In our tests on oxides, the gap in r²SCAN with a U missed measured ones by 0.5 eV on average, and was about as often too wide as too narrow.", "With a U, an order of the d orbitals can distort a crystal far more than it really does."], "caution": "Some of these results are doubtful; see the notes after them.", "values": {"magnetic_order": "antiferromagnetic", "kind_of_order_is_decided_in_this_method": true, "net_moment_μB_per_formula_unit": 0.0, "site_moments_μB": {"Mn1": [3.48, -3.48], "Mn2": [3.48, -3.48], "Mn3": [3.99, -3.99], "Mn4": [4.01, -4.01], "V1": [1.5, -1.5], "V3": [1.48, -1.48], "V2": [1.48, -1.48]}, "list_of_orders": [{"order": "spins opposed in none of the V–V pairs at 2.97 Å, half of the Mn–Mn pairs at 2.97 Å and all of the Mn–V pairs at 2.97 Å", "energy_meV_per_magnetic_atom": -13.5}, {"order": "spins opposed in none of the V–V pairs at 2.97 Å, 1/4 of the Mn–Mn pairs at 2.97 Å and 3/4 of the Mn–V pairs at 2.97 Å", "energy_meV_per_magnetic_atom": -12.4}, {"order": "spins opposed in none of the V–V pairs at 2.97 Å, none of the Mn–Mn pairs at 2.97 Å and all of the Mn–V pairs at 2.97 Å", "energy_meV_per_magnetic_atom": -10.7}, {"order": "the ground state's order (spins opposed in all of the V–V pairs at 2.97 Å, none of the Mn–Mn pairs at 2.97 Å and all of the Mn–V pairs at 2.97 Å)", "energy_meV_per_magnetic_atom": -10.0}, {"order": "parallel spins", "energy_meV_per_magnetic_atom": 0}, {"order": "Mn opposed to V (spins opposed in none of the V–V pairs at 2.97 Å, none of the Mn–Mn pairs at 2.97 Å and all of the Mn–V pairs at 2.97 Å)", "energy_meV_per_magnetic_atom": 16.8}]}, "structure": {"cell": {"a": 5.964, "b": 11.833, "c": 10.667, "beta": 123.81}, "sites": [["Mn", "2a", 0, 0, 0], ["Mn", "4e", 0.0051, 0.2491, 0.0022], ["Mn", "4e", 0.3819, 0.6279, 0.8817], ["Mn", "4e", 0.3827, 0.1244, 0.8813], ["V", "2c", 0, 0, 0.5], ["V", "4e", 0.0091, 0.1246, 0.2544], ["V", "4e", 0.4935, 0.6243, 0.2454], ["O", "4e", 0.2022, 0.6223, 0.4841], ["O", "4e", 0.2091, 0.1315, 0.4843], ["O", "4e", 0.2278, 0.5082, 0.2302], ["O", "4e", 0.23, 0.6277, 0.0119], ["O", "4e", 0.2444, 0.1233, 0.0209], ["O", "4e", 0.2445, 0.7338, 0.248], ["O", "4e", 0.2545, 0.0122, 0.2516], ["O", "4e", 0.2537, 0.236, 0.2503]], "relaxed_in": "r²SCAN+U (U = 1.7 eV on Mn and 1 eV on V)", "starting_structure": "a calculated one from the Materials Project"}, "ground_state": {"method": "r²SCAN+U", "program": "dft", "energy_above_hull_meV_per_atom": 12}, "notes_on_the_results": {"notes": ["By their coarse meshes of k-points, the list's energies can be several meV off.", "The crystal's relaxation began in space group Pnnm with 56 atoms in the primitive cell, and didn't keep that symmetry.", "Spins are parallel out to 2.95 Å, and opposed in all of the V2–V3 pairs at 2.97 Å and in all of the Mn2–V1 pairs at 2.97 Å.", "This is the lowest state found from 93 collinear starts. The list's distances and energies, per Mn or V atom, are from rougher runs with fewer k-points, on the structure relaxed from parallel spins. With the two compared states relaxed and with the full k-points, this state lies 21 meV per Mn or V atom below parallel spins. The order that is lowest in the list ends 2.8 meV per Mn or V atom above this one. The list leaves out further states, from −10.2 up.", "This order ends lower than in the list, after a relaxation that shifts atoms by up to 0.08 Å.", "The electrons with a U may settle in several states, and this is the lowest that a search found in this cell. The orbitals with a U have less symmetry than the starting structure, and the atoms were free to follow."]}}